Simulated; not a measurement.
{"formula": "RbAgOsCl6", "space_group": "P1", "property": "relaxed structure and formation energy", "method": {"name": "r²SCAN+rVV10", "program": "dft"}, "notes": ["The values with spin–orbit coupling rest on a further run, with no atom moved and the spins started along c. All the others leave it out.", "The hull is built from a list of measured and predicted phases of these elements, in the same method. Most of those were relaxed by a learned potential and then loosely by DFT, which in a few left the potential's cell as it was.", "In our tests the cohesive energies of 22 transition metals missed by 0.4 eV per atom on average, and a compound carries its elements' errors in proportion.", "A label such as Rb1 counts that element's sites, in the structure's order.", "The formation energy is relative to bcc Rb, fcc Ag, hcp Os and Cl₂ molecules.", "Our list of phases has no other structure of this formula, so none was compared.", "Without a U, the gap in r²SCAN+rVV10 of a compound with moments on an open d shell can be several times too narrow.", "The magnetic orders were compared without spin–orbit coupling, which is strong on Os, and can change which is lowest.", "r²SCAN+rVV10 can choose the wrong magnetic order, or give one to a crystal that really has none."], "caution": "Some of these results are doubtful; see the notes after them.", "structure": {"cell": {"a": 6.733, "b": 8.532, "c": 17.74, "alpha": 93.04, "beta": 93.15, "gamma": 107.55}, "sites": [["Rb", "1a", 0, 0, 0], ["Rb", "1a", 0.0829, 0.547, 0.7785], ["Rb", "1a", 0.2431, 0.9222, 0.4721], ["Rb", "1a", 0.5374, 0.5846, 0.2644], ["Ag", "1a", 0.3614, 0.9696, 0.1989], ["Ag", "1a", 0.5711, 0.3538, 0.9684], ["Ag", "1a", 0.9056, 0.9026, 0.6883], ["Ag", "1a", 0.9753, 0.3898, 0.5037], ["Os", "1a", 0.1616, 0.5552, 0.0181], ["Os", "1a", 0.4861, 0.0793, 0.7667], ["Os", "1a", 0.5783, 0.5767, 0.5239], ["Os", "1a", 0.8926, 0.0866, 0.2809], ["Cl", "1a", 0.0021, 0.8542, 0.2937], ["Cl", "1a", 0.0457, 0.1817, 0.4034], ["Cl", "1a", 0.1027, 0.7286, 0.1175], ["Cl", "1a", 0.1678, 0.9709, 0.8221], ["Cl", "1a", 0.2, 0.3679, 0.9229], ["Cl", "1a", 0.2091, 0.2065, 0.2239], ["Cl", "1a", 0.2939, 0.0134, 0.6495], ["Cl", "1a", 0.3011, 0.5072, 0.6019], ["Cl", "1a", 0.3361, 0.5756, 0.424], ["Cl", "1a", 0.3984, 0.7731, 0.9707], ["Cl", "1a", 0.4327, 0.4929, 0.0863], ["Cl", "1a", 0.4622, 0.3406, 0.7708], ["Cl", "1a", 0.5409, 0.8211, 0.763], ["Cl", "1a", 0.5511, 0.2981, 0.5031], ["Cl", "1a", 0.5755, 0.9627, 0.3333], ["Cl", "1a", 0.6538, 0.8586, 0.5478], ["Cl", "1a", 0.6712, 0.1371, 0.8872], ["Cl", "1a", 0.7283, 0.9689, 0.1609], ["Cl", "1a", 0.8021, 0.1792, 0.707], ["Cl", "1a", 0.8083, 0.3227, 0.2661], ["Cl", "1a", 0.828, 0.5913, 0.6248], ["Cl", "1a", 0.8333, 0.62, 0.4361], ["Cl", "1a", 0.8918, 0.6128, 0.942], ["Cl", "1a", 0.911, 0.3423, 0.0672]], "relaxed_in": "r²SCAN+rVV10", "before_relaxation": {"source": "a calculated one from the Alexandria database", "space_group": "P312", "cell": {"a": 6.856, "c": 7.001}, "sites": [["Rb", "1a", 0, 0, 0], ["Ag", "1d", "1/3", "2/3", 0.5], ["Os", "1f", "2/3", "1/3", 0.5], ["Cl", "6l", 0.3921, 0.0462, 0.6921]]}}, "values": {"formation_energy_eV_per_atom": -1.038, "energy_above_hull_meV_per_atom": 60, "cohesive_energy_eV_per_atom": 3.31, "band_gap_eV": 0.24, "gap_is_direct": false, "least_direct_gap_eV": 0.32, "density_g_per_cm3": 4.09, "volume_Å3_per_atom": 26.88, "magnetic_order": "ferrimagnetic", "kind_of_order_is_decided_in_this_method": false, "net_moment_μB_per_formula_unit": 0.0, "formation_energy_with_spin_orbit_eV_per_atom": -1.046, "band_gap_with_spin_orbit_eV": 0.28, "dimensions_of_bonding": 3, "is_polar": true, "nearest_neighbours_Å": {"Os–Cl": 2.28, "Ag–Cl": 2.55, "Rb–Cl": 3.16}, "neighbours": {"Rb1": "9 Cl at 3.26 to 3.92 Å [1 more Cl at 4.24 Å]", "Rb2": "10 Cl at 3.23 to 4.01 Å and 1 Ag at 3.96 Å [1 more Cl at 4.37 Å]", "Rb3": "8 Cl at 3.16 to 3.41 Å", "Rb4": "8 Cl at 3.20 to 3.76 Å [1 more Cl at 4.31 Å]", "Ag1 and Ag2": "5 Cl at 2.55 to 2.97 Å", "Ag3": "6 Cl at 2.64 to 2.88 Å", "Ag4": "6 Cl at 2.61 to 3.07 Å", "Os1, Os2, Os3 and Os4": "6 Cl at 2.28 to 2.39 Å [OsCl₆ octahedron, angles 85 to 95°]", "Cl1, Cl4, Cl9, Cl15, Cl22 and Cl23": "1 Os at 2.33 to 2.39 Å, 1 Ag at 2.67 to 2.97 Å and 2 Rb at 3.16 to 3.52 Å", "Cl2, Cl3, Cl6, Cl7, Cl11, Cl13, Cl14, Cl17, Cl19 and Cl24": "1 Os at 2.32 to 2.38 Å, 1 Ag at 2.55 to 2.83 Å (Os–Cl–Ag 88 to 132°) and 1 Rb at 3.17 to 3.41 Å", "Cl5 and Cl18": "1 Os at 2.34 to 2.37 Å, 1 Ag at 2.60 to 2.62 Å (Os–Cl–Ag 93 to 99°) and 2 Rb at 3.23 to 3.76 Å", "Cl8 and Cl16": "1 Os at 2.31 to 2.34 Å, 1 Ag at 2.63 to 2.88 Å and 1 Rb at 3.21 to 3.58 Å", "Cl10": "1 Os at 2.29 Å and 3 Rb (1 at 3.79, 1 at 3.92 and 1 at 3.99 Å)", "Cl12": "1 Os at 2.28 Å and 2 Rb at 3.52 and 4.01 Å", "Cl20": "1 Os at 2.28 Å and 1 Rb at 3.28 Å", "Cl21": "1 Os at 2.36 Å, 2 Ag at 2.72 and 3.07 Å and 1 Rb at 3.24 Å"}, "shortest_distances_of_other_pairs_Å": {"Ag–Os": 3.53}, "lowest_mixture_of_other_formulas": [{"formula": "Ag2OsCl6", "space_group": "P-1", "share_of_atoms": 0.5, "formation_energy_eV_per_atom": -0.681, "structure_is_from": "our own calculations"}, {"formula": "Rb2OsCl6", "space_group": "I4/mmm", "share_of_atoms": 0.5, "formation_energy_eV_per_atom": -1.515, "structure_is_by_analogy": true}], "energy_above_that_mixture_meV_per_atom": 60}, "notes_on_the_results": {"notes": ["A learned potential took the first steps in at least one of the crystal's relaxations, and DFT finished the one that gave this structure. No distortion of lower symmetry was looked for, except any that an order of spins or orbitals brings, so the crystal may be unstable against one.", "The crystal's relaxation began in space group P312 with 9 atoms in the primitive cell, and didn't keep that symmetry.", "Through their 5 Cl, Ag1 and Ag2 each share edges with 2 Os, and a corner with 1 Os. Through its 6 Cl, Ag3 shares edges with 3 Os, and a corner with 1 Ag (Ag–Cl–Ag 142°). Through its 6 Cl, Ag4 shares a face with 1 Os, an edge with 1 Os, and corners with 1 Ag (Ag–Cl–Ag 142°) and 1 Os. Through their 6 Cl, Os1, Os2 and Os4 each share edges with 2 Ag, and a corner with 1 Ag. Through its 6 Cl, Os3 shares a face with 1 Ag, and edges with 2 Ag. That count leaves out Rb.", "The magnetic order is undecided, since the orders that were compared may have ended in different structures or states. Its opposed Os moments are equal, as in an antiferromagnet, and it counts as ferrimagnetic only because no symmetry relates their sites.", "The band gap runs from the top of the valence bands at the zone-boundary point k = (−0.5, 0.5, 0.5) in the spin of the positive moments to the bottom of the conduction bands at the zone-boundary point k = (0, 0, 0.5) in the other. The least direct gap within one spin lies at the zone-boundary point k = (0, 0, 0.5). Here k is in the reciprocal axes of the conventional cell.", "Spin–orbit coupling changes the gap by at most a third, and on average narrows the direct gaps by under a third of the least one, so the bands are taken not to be inverted by it. Its band edges weren't searched for again with spin–orbit coupling, so its gap with that may be too wide.", "Its opposed moments are nearly equal and cancel, but no symmetry relates their sites, so its two spins' bands differ."], "on_the_method": {"known_error": "On compounds with a large volume per atom in our tests, it missed measured formation enthalpies by 0.06 eV per atom and volumes by 1.7% on average. Its competing phases and elements may have used any of our builds. Put on one zero, their energies agreed within 0.13 meV per atom in nine of ten, but about one magnetic run in fifty ended in another state."}}, "run_times": {"relaxation_and_ground_state": ["The learned potential PET-MAD, first guess at the structure, which DFT may not use (9 atoms): 15 s on 4 vCPUs (AMD EPYC).", "r²SCAN+rVV10 single point, 10 runs (9 atoms): from 6 s (4×4×4 k-mesh, light settings) to 32 s (150 k-points, spin-polarised) on 4 vCPUs, summing to 2.8 min.", "r²SCAN+rVV10 single point, 17 runs (spin-polarised): from 10 s (18 atoms, 48 k-points, light settings) to 6.2 min (36 atoms, 48 k-points) on 16 vCPUs, summing to 20 min.", "r²SCAN+rVV10 relaxation, 10 runs (spin-polarised): from 11 s (9 atoms, 150 k-points, 5 steps) to 20 min (36 atoms, 24 k-points, 29 steps) on 16 vCPUs, summing to 29 min.", "r²SCAN+rVV10 single point (18 atoms, 32 k-points, spin-polarised, light settings): 29 s on 4 vCPUs (AMD EPYC).", "r²SCAN+rVV10 single point, 12 runs (36 atoms, 18 k-points, spin-polarised, light settings): 2.5 to 7.1 min each on 4 vCPUs (Intel Xeon), summing to 51 min.", "r²SCAN+rVV10 single point, 3 runs (36 atoms, spin-polarised): from 3.1 min (50 k-points) to 8.3 min (48 k-points) on 16 vCPUs (Intel Xeon), summing to 15 min.", "r²SCAN+rVV10 relaxation, 2 runs (36 atoms, 24 k-points, spin-polarised): 2.7 min (2 steps) and 3.1 min (5 steps) on 16 vCPUs (Intel Xeon).", "r²SCAN+rVV10 single point with band energies, 3 runs (36 atoms, spin-polarised): from 2.8 min (18 k-points, bands at 19 k-points) to 7.2 min (48 k-points, bands at 108 k-points) on 16 vCPUs (Intel Xeon), summing to 17 min.", "r²SCAN+rVV10+SOC single point with band energies (36 atoms, 18 k-points, bands at 19 k-points): 38 min on 16 vCPUs (Intel Xeon).", "Together these used 37 vCPU-hours."]}}